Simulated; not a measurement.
{"formula": "SrPt2Ge", "space_group": "Pnma", "property": "optical response and colour of a metal", "method": {"name": "r²SCAN", "program": "dft", "known_error": "In our tests on 21 metals, its reflectance near 633 nm missed the measured one by 4 percentage points in the median, but by 19 to 28 in copper, TiN and AuAl₂, and in an earlier test by 38 in VN."}, "notes": ["The spectrum is that of independent particles, without local fields or spin–orbit coupling. The free electrons' damping isn't calculated, but taken as 0.1 eV. The transitions between bands are smeared by 0.1 eV, and their lifetimes, which would smooth peaks and dips, are left out.", "A reflectance is a flat surface's at normal incidence, and the colour is that of its mirror reflection in daylight. They and ε are means over polarisations. The film is free-standing and has that mean ε, and the sunlight is AM1.5G. The sphere is far smaller than the wavelength, and a value for a range is a mean over photon energy. The dip is the lowest clear local minimum from 390 to 750 nm, and its place is only rough.", "The lowest plasmon is taken as the first energy at which ε₁ rises through zero with an ε₂ under 2, or under 5 if that zero is sharp. The strongest peak of energy loss can lie far higher. Over 8 eV ε₁ often grazes zero, so the plasmon can be many eV wide, and another zero could have counted. Its energy hasn't been tested against measurement."], "values": {"unscreened_plasma_energy_of_free_electrons_eV": 3.61, "least_unscreened_plasma_energy_over_polarisations_eV": 2.99, "polarisation_of_plasmon_and_onset": "along b", "lowest_plasmon_eV": 13.14, "interband_onset_eV": null, "reflectance_percent": {"450 nm": 49, "550 nm": 49, "633 nm": 46, "650 nm": 46}, "permittivity_at_633_nm": {"ε1": 5.0, "ε2": 16}, "dip_in_reflectance": {"wavelength_nm": 650, "reflectance_percent": 46}, "interband_ε2": {"0.5 eV": 49, "0.75 eV": 28, "1 eV": 17, "1.25 eV": 16, "1.5 eV": 16, "2 eV": 16, "3 eV": 12, "5 eV": 6.2}, "colour_CIELAB": {"L*": 75, "a*": -3, "b*": -1, "C*": 3}, "sunlight_absorbed_by_an_opaque_piece_percent": 49, "daylight_through_a_10_nm_film_percent": 26, "width_of_hyperbolic_range_eV": 0.0, "absorption_of_a_small_sphere_in_water_um2_per_um3": {"400 to 700 nm": 16, "700 to 1350 nm": 7.1}, "mean_interband_ε2_from_800_to_2500_nm": 23}, "structure": {"cell": {"a": 7.714, "b": 6.969, "c": 5.92}, "sites": [["Sr", "4c", 0.0205, 0.25, 0.134], ["Pt", "8d", 0.1642, 0.0557, 0.5938], ["Ge", "4c", 0.3652, 0.25, 0.8633]], "relaxed_in": "r²SCAN", "starting_structure": "a calculated one from the Alexandria database"}, "ground_state": {"method": "r²SCAN", "program": "dft", "energy_above_hull_meV_per_atom": 69, "magnetic_order": "none"}, "notes_on_the_results": {"notes": ["The free electrons' plasma energy is 3.61 eV (3.0 along a, 4.5 along b and 3.1 along c). The plasmon is given for light polarised along b, where the crystal conducts best. That polarisation's ε₁ first rises through zero at 1.24 eV, but with an ε₂ of 20 that is too damped to count as a plasmon. The lowest zero that is sharp, or has little loss, is the plasmon at 13.14 eV.", "For light polarised along b, the ε₂ of the transitions between bands is already over 1 at 0.3 eV, the lowest energy that is looked at, so no onset is given. A clear window, in which it stays under 1 just above the plasmon, is looked for only where the plasmon lies under 5 eV.", "At 633 nm, by axis, ε is 10 + 11i along a, −0.73 + 19i along b and 5.6 + 17i along c. Depending on the polarisation, it reflects 39% along a, 54% along b and 46% along c, a contrast of 15 points.", "The absorption of a small sphere of it in water has no strong, clear peak between 0.5 and 5 eV, but rises to 65 μm² per μm³ by 5 eV. The sphere's plasmon needs ε₁ near −3.5 and a small ε₂.", "From 3.00 eV to 6.33 eV, ε₁ is negative for one polarisation and positive for another, and that is the widest of several such stretches. But to count as hyperbolic it has to be larger in size than ε₂ in both, and no such range is 0.05 eV wide. Within that stretch it comes nearest at 6.12 eV, where ε is −0.99 + 5.0i along a, 0.79 + 5.0i along b and 1.4 + 4.7i along c."]}, "run_times": {"this_property": ["r²SCAN single point with independent-particle optics (16 atoms, 200 k-points, 100-point k-mesh for the optics, 274 bands, k·p interpolation between the k-points): 48 s on 16 vCPUs (AMD EPYC)."]}}